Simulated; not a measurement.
{"material": "amorphous Si₆₉Al₂₄Sc₇ oxynitride with 33% N", "family": "silicate, aluminate and oxynitride glasses", "design": {"Al": 24, "Mg": 0, "Sr": 0, "La": 0, "Y": 0, "Sc": 7, "Ta": 0, "Ti": 0, "nitrogen": 33}, "nominal_atomic_percent": {"Si": 26.71, "Al": 9.29, "Sc": 2.71, "O": 41.07, "N": 20.23}, "method": "A learned potential (a NEP fitted to r²SCAN) cooled 16 melts of about 400 atoms from 4003 K at 7 K/ps in LAMMPS. Anions were kept from pairing in the melts, and any percentage of N in the name is of the anions. The densities and neighbours are the potential's, at 300 K, over the 16 that stayed amorphous. The mean coordination counts the anions around a cation, which lie within 2.4 Å of Al, 2.75 Å of Sc and 2.1 Å of Si, or 0.1 Å more for nitrogen. The neighbours are counted in the same way. The rest are means over small cells, which the potential quenched faster. r²SCAN in the DFT code relaxed the atoms without spin, in a cell whose volume the potential had set, and HSE06 was run on the result. A gap lies between a cell's highest filled and lowest empty levels at Γ, so tail and defect states count. The formation energy is from the elements' crystals and O₂ and N₂ molecules, with no correction. The quench is many orders of magnitude faster than any real melt's, and the glass has no hydrogen or pores, so a deposited film may be denser or lighter. This composition may crystallise, unmix or lose nitrogen when it is really melted.", "check_against_measurements": {"summary": "This method's density was compared with 56 measurements on bulk silicate, aluminate and oxynitride glasses, of which 23 were new after the potential's last refit. It was 4% low on average and 11% low at worst, in the only glass with Ta, and a change between two glasses was off by 3.7% (root mean square). Only one glass had Ti, and every one with nitrogen also had Mg, Sr, Sc, Y or La. The number density is the same quantity over the known mean mass, so it has the same errors. No deposited film was compared, and nor was any gap, formation energy or coordination number.", "properties": {"density": {"bar": "met", "least_change_taken_as_resolved": "8%"}, "number density": {"bar": "met", "least_change_taken_as_resolved": "8%"}}}, "density_g_per_cm3": {"mean": 2.75, "standard_error": 0.01}, "atoms_per_nm3": {"mean": 80.288, "standard_error": 0.293}, "mean_coordination": {"mean": 4.157, "standard_error": 0.007}, "formation_energy_ev_per_atom": {"mean": -2.308, "standard_error": 0.012}, "r2scan_gap_ev": {"mean": 3.072, "standard_error": 0.137}, "hse06_gap_ev": {"mean": 4.29, "standard_error": 0.13}, "each_glass_density_g_per_cm3": [2.775, 2.706, 2.796, 2.753, 2.771, 2.666, 2.78, 2.7, 2.762, 2.75, 2.766, 2.769, 2.698, 2.804, 2.787, 2.719], "neighbours": {"Al": {"O": {"number": 2.87, "distance_angstrom": 1.821}, "N": {"number": 1.328, "distance_angstrom": 1.896}}, "Sc": {"O": {"number": 3.971, "distance_angstrom": 2.192}, "N": {"number": 1.532, "distance_angstrom": 2.256}}, "Si": {"O": {"number": 2.246, "distance_angstrom": 1.646}, "N": {"number": 1.76, "distance_angstrom": 1.731}}}, "small_cells": {"asked": 6, "relaxed": 6, "with_hse06": 6, "whose_relaxation_ended_early": 0, "with_crystalline_order": 0}, "run_times": ["a learned potential's quench at 7 K/ps in LAMMPS, 4 melts to a run, 4 runs (398 to 403 atoms): 4,368 to 4,485 s each on 4 vCPUs (AMD EPYC).", "a learned potential's quench of 6 small cells in LAMMPS (80 atoms): 397 s on 4 vCPUs (AMD EPYC).", "r²SCAN relaxation, 6 runs (80 to 83 atoms): 21 to 39 s each on 16 vCPUs (AMD EPYC).", "r²SCAN single point, 6 runs (80 to 83 atoms): 6 to 11 s each on 16 vCPUs (AMD EPYC, Intel Xeon).", "HSE06 single point, 6 runs (80 to 83 atoms): 11 to 24 s each on 16 vCPUs (AMD EPYC)."]}